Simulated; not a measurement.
{"material": "amorphous SiO₂/largely crystalline HfO₂ with an oxide layer of 50% Ho and 50% Lu", "family": "dipole layers between amorphous silica and largely crystalline hafnia", "design": {"dopant": "Lu", "codopant": "Ho", "share": 50}, "added_cations_1e14_per_cm2": {"Ho": 3.63, "Lu": 3.63}, "method": "Learned potentials made this structure. NEP89 quenched the two films, and PET-MAD relaxed them, and then, with every mass set to 25 u, melted the middle of the stack at 5000 K, held it at 3200 K for 4.5 ps, cooled it to 1400 K in 9 ps and then to 100 K, and relaxed it. r²SCAN in our DFT code at 500 eV (PAW, Γ point, dipole correction) then relaxed it for up to 12 steps, towards 0.12 eV/Å. Atoms tagged 0 stayed where the potentials put them, and those tagged 2 moved as one body. The undoped stacks' and crystalline oxides' values were calculated beforehand in our DFT code, with the same PAW files. A threshold shift is the vacuum step of a blank, which is the same stack with a layer of HfO₂, less this stack's. The learned potential is poor for open 4f shells, so it melted Y in place of Ho, and only the DFT relaxation tells the two apart. There Ho is trivalent, with its 4f electrons held in the core, so their levels are left out of the gap.", "check_against_measurements": "This method missed its check: for six elements, differences between mean shifts were 0.32 V off, where 0.25 was allowed and predicting no change gives 0.44. That supports a large change's direction, and not its size. The other quantities are unchecked. No measured shift was compared for Ho. No measured shift was compared for Lu.", "limits": "There is no silicon channel, gate metal or fixed charge, and the layer was put at the interface by hand. The potentials have no explicit long-range electrostatics. PET-MAD's energies favour large dipoles more than r²SCAN's do, so it probably exaggerates differences between layers. The slab's free faces can set its gap. The melt's height is fixed by an assumed volume for each oxide, which the added thickness mostly repeats.", "note": "This is one small glass. Its step scatters from glass to glass by 0.6 to 1.2 V, depending on the layer, so only the mean of many is a prediction. A state's shares are as our DFT code divides it among the atoms, and another division would give other shares.", "caution": "Some of these results are doubtful; see the notes after them.", "zero_of_the_shifts": "The blank only adds HfO₂ to HfO₂, which should shift nothing, yet its vacuum step lies 0.26 ± 0.05 V from that of the stack with no layer, for an unknown cause. So the zero of these shifts is unsure by about that much, and those from the blank were mostly more negative than the measured ones. This layer's mean shift is negative from the blank and positive from the stack with no layer, so the calculation doesn't show which way it moves a threshold.", "threshold_shift_of_all_cells_V": {"mean": -0.219, "standard_error": 0.072, "cells": 128, "mean_from_the_stack_with_no_layer": 0.046}, "r2SCAN": {"vacuum_step_hafnia_less_silica_eV": -0.833, "slab_gap_eV": 3.833, "highest_filled_state_shares": {"O": 0.85, "Si": 0.0, "Hf": 0.0, "Lu": 0.14, "Ho": 0.0}, "lowest_empty_state_shares": {"O": 0.4, "Si": 0.0, "Hf": 0.6, "Lu": 0.0, "Ho": 0.0}, "threshold_shift_V": -0.989, "largest_force_left_eV_per_angstrom": 0.115, "dopants": {"Ho": {"effective_coordination_number": 4.95, "oxygen_bond_angstrom": 2.221, "share_of_its_oxygens_on_Si": 0.44, "share_of_its_oxygens_on_Hf": 0.44}, "Lu": {"effective_coordination_number": 5.0, "oxygen_bond_angstrom": 2.164, "share_of_its_oxygens_on_Si": 0.5, "share_of_its_oxygens_on_Hf": 0.38}}, "Si_O_Si_bridges": 42, "oxygens_on_one_Si": 12, "O_O_bonds": 0}, "structure_from_the_learned_potentials": {"cell_angstrom": [10.5, 10.5, 29.0], "elements": "O O Si O O O O O O Si Si Si Si O O Si O Si O O O Si Si O O Si O O Si O O O O Si O Si Si O O Si O O O O O O O O Si O O O Si O O O O Si Si Si Si O Si Si O O O O O Si O O Hf O O Hf O Hf Hf O O O Hf Hf O O Hf O Hf O Hf O O O Hf O Hf O O O O O Hf O O O O O O O O O O O O O O O O Hf O O Hf Hf O O O Hf O O Hf Hf O O O Hf O O Hf Hf O Hf Hf Hf O Lu O O Ho O O Ho O Lu Lu O O O Ho O Lu O O Ho", "tags": "11001001010010001110111011101010100111100110100101100101011000010011101021212121212121112222221211111221222211121111211111121122221122221221212211111111111111111111", "positions_angstrom": [[0.478, 4.357, 11.849], [4.304, 8.709, 9.806], [0.344, 5.976, 6.142], [9.718, 9.804, 5.33], [2.687, 2.744, 12.342], [4.152, 6.838, 7.828], [7.251, 0.693, 5.214], [8.055, 5.57, 9.069], [0.529, 8.757, 7.449], [6.454, 7.954, 14.984], [0.458, 9.596, 8.821], [3.5, 6.407, 6.401], [2.333, 6.309, 15.081], [6.832, 5.11, 6.692], [0.654, 3.058, 7.873], [5.507, 4.121, 6.56], [7.099, 0.133, 9.631], [9.211, 8.029, 10.973], [5.915, 5.138, 10.356], [6.113, 8.684, 7.834], [0.827, 2.175, 10.58], [5.504, 3.678, 9.658], [7.424, 5.763, 10.521], [4.323, 5.068, 5.944], [9.351, 8.928, 12.3], [3.738, 8.253, 13.608], [3.229, 6.722, 13.764], [5.189, 3.599, 8.068], [0.195, 2.057, 9.097], [5.562, 2.706, 5.688], [3.184, 6.678, 16.39], [8.28, 10.356, 7.418], [8.333, 1.52, 11.581], [6.818, 10.139, 8.101], [4.544, 0.043, 5.298], [1.118, 2.896, 12.038], [3.945, 1.973, 11.646], [3.501, 0.56, 10.942], [9.702, 8.94, 9.692], [5.759, 1.071, 5.851], [3.595, 9.379, 7.448], [1.255, 0.241, 18.106], [6.782, 2.761, 10.007], [9.48, 6.137, 7.071], [5.096, 1.805, 12.752], [8.721, 3.647, 7.422], [3.735, 7.748, 5.439], [1.732, 9.345, 9.884], [0.486, 8.895, 5.814], [9.099, 1.954, 9.201], [7.698, 7.355, 10.813], [1.92, 6.02, 6.619], [4.563, 8.34, 8.252], [8.286, 4.87, 11.614], [1.916, 9.595, 5.37], [4.274, 3.022, 10.432], [0.292, 7.362, 5.245], [3.157, 9.486, 10.69], [7.826, 1.535, 10.077], [8.717, 0.44, 5.946], [3.476, 9.358, 5.82], [0.119, 4.393, 5.663], [10.071, 3.192, 6.657], [9.776, 5.37, 12.203], [9.642, 1.796, 5.944], [0.574, 0.648, 8.445], [3.197, 8.784, 12.155], [0.48, 2.175, 13.348], [1.241, 7.541, 15.0], [8.234, 5.179, 7.559], [6.35, 6.8, 16.178], [5.866, 0.78, 7.448], [6.54, 5.908, 22.259], [1.34, 2.859, 17.963], [4.791, 7.021, 21.968], [6.313, 6.703, 18.264], [6.539, 4.535, 23.731], [4.74, 4.138, 19.713], [1.293, 3.244, 23.359], [9.877, 8.367, 19.463], [3.042, 4.535, 23.73], [4.722, 8.001, 18.165], [8.292, 8.494, 23.355], [3.018, 1.607, 18.37], [1.294, 9.749, 21.772], [6.616, 9.398, 15.703], [8.283, 4.305, 19.65], [10.079, 0.384, 20.124], [3.04, 5.908, 22.256], [3.041, 9.785, 23.731], [10.041, 0.661, 22.255], [10.041, 4.537, 23.732], [3.041, 2.094, 23.786], [6.541, 7.344, 23.784], [1.268, 9.44, 19.637], [1.293, 4.499, 21.775], [10.149, 6.789, 18.174], [2.842, 1.306, 16.194], [2.967, 3.055, 19.898], [6.539, 3.156, 19.936], [3.052, 0.356, 20.052], [8.289, 4.499, 21.776], [8.292, 3.244, 23.359], [9.995, 5.665, 20.066], [10.041, 2.096, 23.783], [3.04, 7.344, 23.782], [4.791, 1.772, 21.968], [10.041, 7.347, 23.783], [7.955, 1.095, 14.035], [10.141, 9.844, 14.92], [6.805, 8.348, 19.408], [8.29, 9.749, 21.771], [8.386, 0.273, 18.118], [1.356, 8.136, 17.926], [6.521, 1.501, 16.424], [2.983, 8.344, 19.876], [8.291, 7.023, 21.967], [4.744, 5.445, 18.211], [6.549, 5.669, 20.099], [6.548, 1.724, 18.413], [4.647, 0.166, 17.977], [10.081, 3.147, 19.862], [10.059, 1.721, 18.376], [6.541, 0.658, 22.258], [10.032, 1.744, 16.346], [3.01, 5.601, 20.115], [10.04, 9.787, 23.725], [1.292, 8.494, 23.355], [4.791, 9.746, 21.774], [1.293, 1.776, 21.968], [8.304, 9.611, 19.728], [1.296, 4.241, 19.66], [4.792, 4.497, 21.773], [6.542, 2.094, 23.784], [6.542, 9.785, 23.73], [4.792, 8.492, 23.357], [4.753, 2.7, 18.192], [8.291, 1.775, 21.967], [3.041, 0.658, 22.259], [3.044, 6.811, 18.357], [1.291, 7.024, 21.966], [4.754, 9.443, 19.587], [10.04, 5.909, 22.259], [4.792, 3.243, 23.357], [7.172, 4.044, 14.471], [8.311, 0.384, 15.924], [9.475, 7.168, 16.372], [1.798, 4.798, 15.078], [9.634, 0.472, 12.976], [6.491, 0.359, 20.055], [7.735, 7.358, 14.226], [4.856, 0.376, 15.696], [3.321, 9.379, 14.746], [9.816, 7.792, 14.247], [7.022, 2.662, 13.038], [9.668, 5.628, 13.776], [10.145, 6.722, 11.339], [5.349, 8.164, 13.801], [1.295, 2.793, 15.554], [8.206, 5.65, 18.026], [8.057, 5.54, 15.462], [8.277, 2.837, 18.187], [1.258, 5.568, 18.129], [1.525, 9.49, 16.075]]}, "structure_after_r2SCAN": {"cell_angstrom": [10.5, 10.5, 29.0], "elements": "O O Si O O O O O O Si Si Si Si O O Si O Si O O O Si Si O O Si O O Si O O O O Si O Si Si O O Si O O O O O O O O Si O O O Si O O O O Si Si Si Si O Si Si O O O O O Si O O Hf O O Hf O Hf Hf O O O Hf Hf O O Hf O Hf O Hf O O O Hf O Hf O O O O O Hf O O O O O O O O O O O O O O O O Hf O O Hf Hf O O O Hf O O Hf Hf O O O Hf O O Hf Hf O Hf Hf Hf O Lu O O Ho O O Ho O Lu Lu O O O Ho O Lu O O Ho", "tags": "11001001010010001110111011101010100111100110100101100101011000010011101021212121212121112222221211111221222211121111211111121122221122221221212211111111111111111111", "positions_angstrom": [[0.246, 4.395, 11.889], [4.295, 8.738, 9.804], [0.344, 5.976, 6.142], [9.718, 9.804, 5.33], [2.492, 2.8, 12.268], [4.152, 6.838, 7.828], [7.251, 0.693, 5.214], [8.016, 5.57, 9.059], [0.529, 8.757, 7.449], [5.988, 7.986, 14.873], [0.458, 9.596, 8.821], [3.5, 6.407, 6.401], [1.84, 6.355, 14.995], [6.832, 5.11, 6.692], [0.654, 3.058, 7.873], [5.507, 4.121, 6.56], [7.063, 0.155, 9.63], [9.07, 8.102, 10.934], [5.799, 5.205, 10.274], [6.113, 8.684, 7.834], [0.67, 2.217, 10.575], [5.427, 3.712, 9.657], [7.3, 5.831, 10.458], [4.323, 5.068, 5.944], [9.093, 9.047, 12.234], [3.3, 8.259, 13.536], [2.701, 6.758, 13.652], [5.189, 3.599, 8.068], [0.131, 2.05, 9.072], [5.562, 2.706, 5.688], [2.686, 6.767, 16.293], [8.28, 10.356, 7.418], [8.275, 1.633, 11.544], [6.818, 10.139, 8.101], [4.544, 0.043, 5.298], [0.914, 2.94, 12.03], [3.753, 2.008, 11.61], [3.369, 0.611, 10.841], [9.677, 8.959, 9.674], [5.759, 1.071, 5.851], [3.595, 9.379, 7.448], [0.688, 0.308, 17.971], [6.701, 2.794, 10.029], [9.48, 6.137, 7.071], [4.83, 1.785, 12.774], [8.721, 3.647, 7.422], [3.735, 7.748, 5.439], [1.723, 9.297, 9.8], [0.486, 8.895, 5.814], [9.029, 1.926, 9.122], [7.567, 7.43, 10.689], [1.92, 6.02, 6.619], [4.563, 8.34, 8.252], [8.091, 4.935, 11.582], [1.916, 9.595, 5.37], [4.198, 3.078, 10.45], [0.292, 7.362, 5.245], [3.1, 9.517, 10.624], [7.77, 1.578, 10.048], [8.717, 0.44, 5.946], [3.476, 9.358, 5.82], [0.119, 4.393, 5.663], [10.071, 3.192, 6.657], [9.548, 5.418, 12.235], [9.642, 1.796, 5.944], [0.574, 0.648, 8.445], [2.938, 8.84, 12.068], [0.281, 2.189, 13.324], [0.757, 7.594, 14.932], [8.234, 5.179, 7.559], [5.86, 6.858, 16.078], [5.866, 0.78, 7.448], [5.952, 5.973, 22.132], [0.791, 2.926, 17.848], [4.204, 7.086, 21.841], [5.752, 6.769, 18.149], [5.951, 4.6, 23.604], [4.167, 4.196, 19.587], [0.705, 3.309, 23.232], [9.308, 8.459, 19.343], [2.454, 4.6, 23.603], [4.167, 8.057, 18.071], [7.704, 8.56, 23.228], [2.462, 1.666, 18.253], [0.706, 9.815, 21.646], [6.091, 9.464, 15.528], [7.711, 4.377, 19.53], [9.505, 0.466, 19.999], [2.452, 5.973, 22.13], [2.453, 9.85, 23.604], [9.454, 0.726, 22.128], [9.453, 4.603, 23.605], [2.454, 2.159, 23.659], [5.954, 7.409, 23.657], [0.7, 9.518, 19.515], [0.705, 4.564, 21.649], [9.589, 6.872, 18.082], [2.305, 1.344, 16.074], [2.396, 3.114, 19.778], [5.965, 3.223, 19.811], [2.48, 0.424, 19.924], [7.702, 4.564, 21.65], [7.704, 3.309, 23.232], [9.416, 5.739, 19.951], [9.454, 2.161, 23.656], [2.453, 7.409, 23.655], [4.204, 1.838, 21.842], [9.454, 7.412, 23.656], [7.625, 1.144, 13.912], [9.713, 9.904, 14.919], [6.263, 8.423, 19.255], [7.702, 9.814, 21.644], [7.823, 0.359, 18.002], [0.808, 8.204, 17.827], [5.992, 1.549, 16.295], [2.416, 8.421, 19.764], [7.703, 7.089, 21.841], [4.183, 5.509, 18.098], [5.98, 5.74, 19.976], [5.992, 1.8, 18.285], [4.066, 0.212, 17.822], [9.514, 3.221, 19.735], [9.495, 1.801, 18.251], [5.953, 0.724, 22.132], [9.465, 1.871, 16.228], [2.429, 5.662, 19.995], [9.453, 9.852, 23.598], [0.705, 8.559, 23.228], [4.203, 9.811, 21.647], [0.705, 1.841, 21.842], [7.735, 9.69, 19.611], [0.73, 4.309, 19.537], [4.204, 4.562, 21.647], [5.954, 2.159, 23.658], [5.954, 9.85, 23.603], [4.204, 8.557, 23.231], [4.187, 2.758, 18.065], [7.703, 1.84, 21.841], [2.453, 0.724, 22.133], [2.484, 6.876, 18.255], [0.703, 7.089, 21.84], [4.188, 9.515, 19.458], [9.452, 5.975, 22.133], [4.204, 3.308, 23.23], [6.83, 4.052, 14.374], [7.788, 0.427, 15.814], [8.952, 7.268, 16.286], [1.332, 4.836, 15.009], [9.383, 0.542, 13.008], [5.909, 0.43, 19.924], [7.278, 7.391, 14.121], [4.326, 0.469, 15.559], [2.875, 9.4, 14.653], [9.343, 7.868, 14.185], [6.749, 2.716, 12.901], [9.31, 5.674, 13.79], [9.949, 6.795, 11.42], [4.89, 8.08, 13.698], [0.786, 2.854, 15.514], [7.661, 5.711, 17.905], [7.598, 5.58, 15.403], [7.707, 2.918, 18.072], [0.687, 5.637, 18.008], [1.08, 9.521, 16.004]]}, "notes_on_the_results": {"known_limit": "Where our DFT code holds a lanthanide's 4f shell in the core, it uses pslibrary's PAW files with an added f projector. That projector was set by agreement with VASP, so a repeat in VASP isn't wholly independent. "}, "run_times": ["melt and quench of 2 cells with the learned potential PET-MAD, 64 runs (164 atoms): 3,390 to 8,119 s each on 4 vCPUs (AMD EPYC).", "r²SCAN relaxation in our DFT code, 128 runs (164 atoms): 139 to 1,400 s each on 16 vCPUs (AMD EPYC, Intel Xeon).", "HSE06 single point in our DFT code, 4 runs (164 atoms): 642 to 1,086 s each on 16 vCPUs (AMD EPYC, Intel Xeon)."]}